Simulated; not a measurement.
{"title": "Surface group's replacement, on β-Si₃N₄(0001) with 6.0 NH₂ and 6.0 NH per nm²: HCOOH replaces a surface NH₂ with O₂CH, releasing NH₃", "sort": "surface group's replacement", "process": "Steps of this sort occur in a surface's treatment before or during atomic layer deposition. These molecules and this surface are one of many combinations that were calculated for comparison, and need not be a working process.", "equation": "NH₂* + HCOOH → O₂CH* + NH₃", "notation": "A star marks what is bound to the surface.", "surface": "β-Si₃N₄(0001) with 6.0 NH₂ and 6.0 NH per nm²", "molecules": ["HCOOH, formic acid", "NH₃, ammonia"], "series": [{"series": "on several surfaces: HCOOH replaces a surface NH₂ with O₂CH, releasing NH₃", "what_changes": "the surface", "here": "β-Si₃N₄(0001) with 6.0 NH₂ and 6.0 NH per nm²"}, {"series": "on β-Si₃N₄(0001) with 6.0 NH₂ and 6.0 NH per nm²: HY replaces a surface NH₂ with Y, releasing NH₃", "what_changes": "the molecule HY", "here": "HCOOH"}], "method": {"slab": "The slab was cut from the bulk crystal, with five atomic planes. Its lowest layers are held at the bulk's places, and their cut bonds are capped with H. Its top was annealed with the learned potential PET-MAD-S 1.6, and r²SCAN+rVV10 then chose among several forms. The cell has r²SCAN+rVV10's own lattice constants. The crystal's own narrow channels run straight through the slab, to its held back. For this record DFT relaxed all but the 60 held atoms of the slab's 159 (Si₄₅N₆₉H₄₅), in a periodic cell of 13.16 by 13.16 Å at 120° (1.50 nm²) that is 25 Å high. Any DFT that went into making the slab beforehand, as for its lattice constants, was done in our DFT code, another plane-wave PAW code.", "dft": "Plane-wave PAW DFT in VASP 6.6.1, with a cutoff of 500 eV, the Γ point alone, Gaussian smearing of 0.01 eV and a dipole correction. Each gas is one molecule in a box, at the same cutoff. The PAW datasets are VASP's C_GW_new, H_GW, N_GW_new, O_GW_new and Si, whose projectors are applied in real space on slabs. Structures were converged on r²SCAN+rVV10's own forces, to 0.03 eV/Å unless a doubt says otherwise, by our optimiser, in which a learned potential only chooses the next point, or for some of this step's minima by a preconditioned L-BFGS on DFT's forces alone. Each energy is then a single point from a fresh start, with its total moment held at a whole number. Where a closed shell on a slab had orbitals that polarise easily, or a narrow gap, a start with opposed moments was tried too, and a triplet if that won, if the gap was narrow or, in r²SCAN+rVV10, if one atom had filled and empty levels close together. A molecule with a small gap was tried at other total moments. Other methods began from r²SCAN+rVV10's moments, and on a slab kept an open shell's total. The lowest state is given, and that search can miss a lower one. The values in HSE06-D3(BJ), rev-vdW-DF2 and RPBE are such single points on r²SCAN+rVV10's structures, and not those methods' own minima or saddles. RPBE has no dispersion term, so can put a state that dispersion binds, as it does a large adsorbed molecule, far too high. Short launches in RPBE start each run, seed its spins, and print the charges of r²SCAN+rVV10's orbitals, which they then hold still. Their energies and forces, of which VASP can warn, aren't used.", "search": "Paths were searched with the potential PET-MAD (PET-MAD-S 1.6, learned from r²SCAN without spin), with D3(BJ) added. From 2 choices of reacting atoms it relaxed 160 poses with the bonds half made, tried to climb from 10 of them to saddles, and drove the bonds from 20 other starts, and found 3 paths, repeats included. The choices were of these sorts: in place of an NH₂ bonded to one Si, with the molecule's hydrogen going straight to the NH₂; in place of an NH₂ bonded to one Si, with the acid's other oxygen binding. A second learned potential made 120 further searches for saddles and relaxed 200 poses of the adsorbed gas. 3 of the lowest paths were then tried in DFT. The record gives one that runs downhill from the gas if there is one, and otherwise the lowest, preferring those without side reactions. Each saddle has a negative curvature in DFT, and was followed down on both sides. A lower path, or another reaction altogether, may exist. Any barrier between the gas and the path's start wasn't searched for in DFT.", "zero_point_terms": "They are harmonic, from the vibrations of 13 atoms at and around the reacting bonds, with all the others held. Each is for r²SCAN+rVV10's own states, and needn't suit a method whose value is between others. DFT's are from central differences of 0.03 Å, which soften the turning of an X–H, so that a free H₂'s or HF's reads up to about 200i cm⁻¹. "}, "known_errors": ["This sort of step hasn't been checked against measurements. Where 17 of our saddles' energies from the gas were set against experiments, mostly for small molecules on silicon and metals, r²SCAN+rVV10 was off by 0.38 eV on average (70% of their mean size), and too low in 16. On the same structures the error was 0.30 eV (55%) in rev-vdW-DF2, 0.28 eV (51%) in RPBE. These checks, and any counts of repeated searches, are from calculations in our DFT code, another code. On our DFT code's structures for 81 cases, VASP's barriers and energies differed from that code's by a mean 0.016 eV in r²SCAN+rVV10 (1.4% of their mean size), by 0.009 eV or less in HSE06-D3(BJ) and RPBE (under 1%), and by 0.031 eV in rev-vdW-DF2 (3%). In the 38 quickest of 64 cases that were repeated whole, r²SCAN+rVV10's values differed by a median 0.013 eV (1%). But three of those searches ended with another path or site, and had values up to fourfold, or 1.5 eV, apart.", "In 97 random steps of this kind, searched with one potential, a second search with twice the tries found a path more than 0.1 eV lower, or one with no barrier, in 16, where barriers averaged 0.9 eV. Three slower ones hadn't ended, and neither search can find a mechanism that wasn't among its routes.", "In our DFT code, a finer k-mesh moved barriers and reaction energies by under 0.01 eV on average (under 1%), and by 0.17 eV at most.", "Energies are electronic ones, extrapolated to no smearing, with no zero-point, thermal or entropy terms and no spin–orbit coupling. They hold for this slab and coverage, and the slab's size wasn't varied for this case."], "doubts": ["Some of these results are doubtful; see the notes after them."], "reacting_bonds": {"site_and_mechanism": "in place of an NH₂ bonded to one Si, with the acid's other oxygen binding", "bonds_to_form": ["H163–N134", "Si86–O162"], "bonds_to_break": ["O160–H163"], "bonds_free_to_break_or_stay": ["Si86–N134"]}, "outcome": "Two saddles were found on the path.", "values": [{"quantity": "barrier", "definition": "The energy of saddle 2 less that of the path's start. It's the path's largest rise from a minimum to a later saddle.", "eV": {"r²SCAN+rVV10": 1.7, "HSE06-D3(BJ)": 1.81, "rev-vdW-DF2": 1.69, "RPBE": 2.03}, "agreement": "The slab's 3 methods with dispersion span 0.12 eV, or 7% of r²SCAN+rVV10's value.", "zero_point_term_to_add_eV": {"r²SCAN+rVV10": 0.04}}, {"quantity": "saddle's energy from the gas", "definition": "The energy of saddle 2 less that of the reactants apart. It's negative where the saddle lies below the gas's level.", "eV": {"r²SCAN+rVV10": 0.92, "HSE06-D3(BJ)": 1.06, "rev-vdW-DF2": 0.97, "RPBE": 1.7}, "agreement": "The slab's 3 methods with dispersion agree on the sign, and span 0.14 eV, or 15% of r²SCAN+rVV10's value. RPBE, without dispersion, has the same sign as r²SCAN+rVV10.", "zero_point_term_to_add_eV": {"r²SCAN+rVV10": 0.05}}, {"quantity": "reverse barrier", "definition": "The energy of saddle 2 less that of the path's end. It's the largest such rise on the way back from the path's end.", "eV": {"r²SCAN+rVV10": 1.81, "HSE06-D3(BJ)": 1.88, "rev-vdW-DF2": 1.73, "RPBE": 1.97}, "agreement": "The slab's 3 methods with dispersion span 0.15 eV, or 8% of r²SCAN+rVV10's value.", "zero_point_term_to_add_eV": {"r²SCAN+rVV10": 0.05}}, {"quantity": "adsorption energy", "definition": "The energy of the path's start less that of the reactants apart. It's negative where the gas binds, before it reacts. Only places near the reacting sites were searched.", "eV": {"r²SCAN+rVV10": -0.78, "HSE06-D3(BJ)": -0.75, "rev-vdW-DF2": -0.72, "RPBE": -0.33}, "agreement": "The slab's 3 methods with dispersion agree on the sign, and span 0.06 eV, or 8% of r²SCAN+rVV10's value. RPBE, without dispersion, has the same sign as r²SCAN+rVV10.", "zero_point_term_to_add_eV": {"r²SCAN+rVV10": 0.02}}, {"quantity": "reaction energy", "definition": "The energy of the products apart less that of the reactants apart. It's negative where the step releases energy. The surface after was relaxed from this path's end, and may not be in its lowest form.", "eV": {"r²SCAN+rVV10": -0.53, "HSE06-D3(BJ)": -0.48, "rev-vdW-DF2": -0.45, "RPBE": -0.23}, "agreement": "The slab's 3 methods with dispersion agree on the sign, and span 0.08 eV, or 15% of r²SCAN+rVV10's value. RPBE, without dispersion, has the same sign as r²SCAN+rVV10.", "zero_point_term_to_add_eV": {"r²SCAN+rVV10": -0.04}}, {"quantity": "reaction energy before anything leaves", "definition": "The energy of the path's end less that of the reactants apart.", "eV": {"r²SCAN+rVV10": -0.89, "HSE06-D3(BJ)": -0.82, "rev-vdW-DF2": -0.76, "RPBE": -0.27}, "agreement": "The slab's 3 methods with dispersion agree on the sign, and span 0.13 eV, or 15% of r²SCAN+rVV10's value. RPBE, without dispersion, has the same sign as r²SCAN+rVV10.", "zero_point_term_to_add_eV": {"r²SCAN+rVV10": 0.01}}, {"quantity": "desorption energy of what leaves", "definition": "The energy of the products apart less that of the path's end. It includes the surface's relaxation afterwards, and no barrier to it was searched for.", "eV": {"r²SCAN+rVV10": 0.35, "HSE06-D3(BJ)": 0.34, "rev-vdW-DF2": 0.31, "RPBE": 0.04}, "agreement": "The slab's 3 methods with dispersion agree on the sign, and span 0.04 eV, or 11% of r²SCAN+rVV10's value. RPBE, without dispersion, has the same sign as r²SCAN+rVV10.", "zero_point_term_to_add_eV": {"r²SCAN+rVV10": -0.05}}], "rate_constants": {"about": "log₁₀ of rates in s⁻¹ over one saddle at one site, by harmonic transition-state theory. Each takes its method's energies, and r²SCAN+rVV10's quantum vibrations of the atoms that the zero-point terms cover, with those under 50 cm⁻¹ raised to that. The spread is that of the methods with dispersion. It isn't the whole error, since tunnelling, other paths, anharmonic motion and the other atoms' entropy are left out. None is given where a barrier is too low for the theory, or from a molecule that the method binds by under 3kT. They haven't been checked against measurements, and aren't rates of growth or etching.", "tables": [{"of": "From the gas over saddle 2. It's for a free site and an ideal gas at 1 Torr, and holds while adsorbed molecules mostly desorb again. None is given where they would mostly fill the site.", "rates": [{"celsius": 100, "log10_per_second": {"r²SCAN+rVV10": -12.3, "HSE06-D3(BJ)": -14.3, "rev-vdW-DF2": -13.1, "RPBE": -22.8}, "spread_in_decades": 2.0}, {"celsius": 200, "log10_per_second": {"r²SCAN+rVV10": -9.5, "HSE06-D3(BJ)": -11.0, "rev-vdW-DF2": -10.0, "RPBE": -17.7}, "spread_in_decades": 1.5}, {"celsius": 300, "log10_per_second": {"r²SCAN+rVV10": -7.6, "HSE06-D3(BJ)": -8.8, "rev-vdW-DF2": -8.0, "RPBE": -14.4}, "spread_in_decades": 1.2}, {"celsius": 400, "log10_per_second": {"r²SCAN+rVV10": -6.2, "HSE06-D3(BJ)": -7.3, "rev-vdW-DF2": -6.6, "RPBE": -12.0}, "spread_in_decades": 1.1}]}, {"of": "From the path's start over saddle 2. The molecule can desorb instead, so this doesn't rank gases by how readily they react.", "rates": [{"celsius": 100, "log10_per_second": {"r²SCAN+rVV10": -11.4, "HSE06-D3(BJ)": -12.9, "rev-vdW-DF2": -11.3, "RPBE": -15.9}, "spread_in_decades": 1.6}, {"celsius": 200, "log10_per_second": {"r²SCAN+rVV10": -6.3, "HSE06-D3(BJ)": -7.5, "rev-vdW-DF2": -6.3, "RPBE": -9.9}, "spread_in_decades": 1.2}, {"celsius": 300, "log10_per_second": {"r²SCAN+rVV10": -3.1, "HSE06-D3(BJ)": -4.1, "rev-vdW-DF2": -3.0, "RPBE": -6.0}, "spread_in_decades": 1.1}, {"celsius": 400, "log10_per_second": {"r²SCAN+rVV10": -0.8, "HSE06-D3(BJ)": -1.6, "rev-vdW-DF2": -0.7, "RPBE": -3.2}, "spread_in_decades": 0.9}]}, {"of": "Backwards from the path's end over saddle 2. The molecule can desorb instead, so this doesn't rank gases by how readily they react.", "rates": [{"celsius": 100, "log10_per_second": {"r²SCAN+rVV10": -13.8, "HSE06-D3(BJ)": -14.8, "rev-vdW-DF2": -12.8, "RPBE": null}, "spread_in_decades": 2.0}, {"celsius": 200, "log10_per_second": {"r²SCAN+rVV10": -8.6, "HSE06-D3(BJ)": -9.4, "rev-vdW-DF2": -7.8, "RPBE": null}, "spread_in_decades": 1.6}, {"celsius": 300, "log10_per_second": {"r²SCAN+rVV10": -5.2, "HSE06-D3(BJ)": -5.9, "rev-vdW-DF2": -4.6, "RPBE": null}, "spread_in_decades": 1.3}, {"celsius": 400, "log10_per_second": {"r²SCAN+rVV10": -2.8, "HSE06-D3(BJ)": -3.4, "rev-vdW-DF2": -2.3, "RPBE": null}, "spread_in_decades": 1.1}]}]}, "notes": ["Where two minima follow each other on the path, the saddle between them wasn't located. They can differ in conformation or in bonding.", "A separate search over sites and conformers found no product of this equation alone that lies more than 0.05 eV below this path's.", "HSE06-D3(BJ)'s exact exchange is on VASP's coarser grid (PRECFOCK = Fast). "], "states": {"about": "All of these are r²SCAN+rVV10's, unless a key names another method. An atom's number is its place in the cell, and a bonded neighbour is any atom within about 1.3 times the sum of the covalent radii, which at a saddle can be a mere contact. Energies count from the surface before the step, with any arriving gas far away. An imaginary wavenumber is from DFT's curvature along a direction that the optimiser's model gave, so its size is roughly a lower limit. Stiff vibrations are the harmonic ones above 1300 cm⁻¹, of the atoms around the reacting bonds alone. A slab's gap and edges are those of the whole thin slab at its k-points, surface states and underside included, so they aren't the material's own. Where a molecule has no bound empty level, its LUMO is a state of its box. The dipole is the whole cell's, and is positive where its positive end is on top. Bader's charges are from VASP's smooth valence density, in basins that critic2 found, and in tests lay up to 0.23 e from those of our DFT code (about 6% of Si's, and 10% of H's). ", "in_order": [{"state": "the surface before the step", "is": "a minimum", "lengths_Å": {"Si86–N134": 1.73}, "stiff_vibrations_per_cm": [1526, 3390, 3502, 3603], "bonded_neighbours_Å": {"Si86": "N97 1.71, N95 1.73, N134 1.73, N80 1.73", "N134": "H140 1.01, H137 1.01, Si86 1.73"}, "bader_charges_e": {"Si86": 3.1, "N134": -1.67}, "gap_eV": {"r²SCAN+rVV10": 3.7, "HSE06-D3(BJ)": 4.14}, "band_edges_from_the_vacuum_eV": {"r²SCAN+rVV10": {"highest_filled": -4.24, "lowest_empty": -0.54}, "HSE06-D3(BJ)": {"highest_filled": -4.86, "lowest_empty": -0.72}}, "dipole_e_Å": 0.75}, {"state": "the arriving gas", "is": "a molecule of CH₂O₂", "lengths_Å": {"O160–H163": 0.97}, "stiff_vibrations_per_cm": [1392, 1813, 3029, 3675], "bonded_neighbours_Å": {"O160": "H163 0.97, C161 1.34", "O162": "C161 1.20", "H163": "O160 0.97"}, "bader_charges_e": {"O160": -1.19, "O162": -1.2, "H163": 0.64}, "homo_lumo_gap_eV": {"r²SCAN+rVV10": 6.05, "HSE06-D3(BJ)": 7.46}}, {"state": "the path's start", "is": "a minimum", "energy_eV": -0.78, "lengths_Å": {"H163–N134": 1.54, "Si86–O162": 4.02, "O160–H163": 1.06, "Si86–N134": 1.76}, "bonded_neighbours_Å": {"Si86": "N97 1.70, N95 1.71, N80 1.73, N134 1.76", "N134": "H137 1.01, H140 1.02, Si86 1.76", "O160": "H163 1.06, C161 1.31", "O162": "C161 1.22", "H163": "O160 1.06"}, "bader_charges_e": {"Si86": 3.1, "N134": -1.64, "O160": -1.25, "O162": -1.24, "H163": 0.64, "sum over the atoms from the gas": -0.12}, "gap_eV": {"r²SCAN+rVV10": 3.96, "HSE06-D3(BJ)": 4.46}, "dipole_e_Å": 0.38}, {"state": "saddle 1", "is": "a saddle", "energy_eV": -0.53, "lengths_Å": {"H163–N134": 1.05, "Si86–O162": 3.64, "O160–H163": 1.97, "Si86–N134": 1.82}, "angles_deg": {"O160–H163–N134": 143, "Si86–N134–H163": 109, "N134–Si86–O162": 51}, "imaginary_wavenumber_per_cm": 392, "bonded_neighbours_Å": {"Si86": "N97 1.69, N95 1.69, N80 1.71, N134 1.82", "N134": "H137 1.02, H140 1.03, H163 1.05, Si86 1.82", "O160": "C161 1.25", "O162": "C161 1.26", "H163": "N134 1.05"}, "bader_charges_e": {"Si86": 3.1, "N134": -1.57, "O160": -1.28, "O162": -1.29, "H163": 0.56}, "gap_eV": {"r²SCAN+rVV10": 4.16, "HSE06-D3(BJ)": 4.73}, "dipole_e_Å": -0.12}, {"state": "intermediate 1", "is": "a minimum", "energy_eV": -0.72, "lengths_Å": {"H163–N134": 1.53, "Si86–O162": 3.59, "O160–H163": 2.39, "Si86–N134": 1.76}, "other_bonds_since_the_reactants": "O162–H163 formed"}, {"state": "intermediate 2", "is": "a minimum", "energy_eV": -0.45, "lengths_Å": {"H163–N134": 1.1, "Si86–O162": 3.27, "O160–H163": 3.66, "Si86–N134": 1.82}}, {"state": "saddle 2", "is": "a saddle", "energy_eV": 0.92, "lengths_Å": {"H163–N134": 1.02, "Si86–O162": 1.78, "O160–H163": 3.49, "Si86–N134": 2.52}, "angles_deg": {"O160–H163–N134": 94, "Si86–N134–H163": 107, "N134–Si86–O162": 67}, "bonded_neighbours_Å": {"Si86": "N97 1.71, N95 1.73, N80 1.77, O162 1.78", "N134": "H140 1.01, H137 1.02, H163 1.02", "O160": "C161 1.21", "O162": "C161 1.32, Si86 1.78", "H163": "N134 1.02"}, "bader_charges_e": {"Si86": 3.09, "N134": -1.27, "O160": -1.2, "O162": -1.38, "H163": 0.43}, "gap_eV": {"r²SCAN+rVV10": 3.95, "HSE06-D3(BJ)": 4.5}, "dipole_e_Å": 0.12}, {"state": "the path's end", "is": "a minimum", "energy_eV": -0.89, "lengths_Å": {"H163–N134": 1.02, "Si86–O162": 1.69, "O160–H163": 3.76, "Si86–N134": 4.51}, "bonded_neighbours_Å": {"Si86": "O162 1.69, N95 1.70, N97 1.70, N80 1.72", "N134": "H163 1.02, H137 1.02, H140 1.02", "O160": "C161 1.21", "O162": "C161 1.33, Si86 1.69", "H163": "N134 1.02"}, "bader_charges_e": {"Si86": 3.12, "N134": -1.29, "O160": -1.21, "O162": -1.41, "H163": 0.41}, "gap_eV": {"r²SCAN+rVV10": 3.97, "HSE06-D3(BJ)": 4.5}, "dipole_e_Å": 0.34}, {"state": "the surface after the step", "is": "a minimum", "lengths_Å": {"Si86–O162": 1.69}, "stiff_vibrations_per_cm": [1400, 1774, 2998, 3341], "bonded_neighbours_Å": {"Si86": "O162 1.69, N97 1.70, N95 1.71, N80 1.72", "O160": "C161 1.20", "O162": "C161 1.34, Si86 1.69"}, "bader_charges_e": {"Si86": 3.12, "O160": -1.21, "O162": -1.41}, "gap_eV": {"r²SCAN+rVV10": 4.04, "HSE06-D3(BJ)": 4.57}, "band_edges_from_the_vacuum_eV": {"r²SCAN+rVV10": {"highest_filled": -4.84, "lowest_empty": -0.79}, "HSE06-D3(BJ)": {"highest_filled": -5.45, "lowest_empty": -0.88}}, "dipole_e_Å": 0.26}, {"state": "the leaving gas", "is": "a molecule of NH₃", "lengths_Å": {"H163–N134": 1.01}, "stiff_vibrations_per_cm": [1662, 1664, 3446, 3567, 3569], "bonded_neighbours_Å": {"N134": "H140 1.01, H163 1.01, H137 1.01", "H163": "N134 1.01"}, "bader_charges_e": {"N134": -1.24, "H163": 0.41}, "homo_lumo_gap_eV": {"r²SCAN+rVV10": 6.21, "HSE06-D3(BJ)": 6.75}}]}, "structures": {"about": "Positions in Å of the reacting groups and the atoms that hold them, with the vacuum along +z. The slab is periodic in its plane, so two bonded atoms may be printed a cell apart. The minima and saddles are r²SCAN+rVV10's.", "the path's start": "N80 1.95 8.97 11.55; Si86 1.53 9.83 13.00; N95 2.20 11.40 13.15; N97 -0.16 10.01 12.94; N134 1.88 8.97 14.49; H137 2.79 9.18 14.90; H140 1.81 7.96 14.35; O160 0.43 9.69 16.52; C161 1.01 10.72 17.10; O162 2.00 11.31 16.71; H163 1.00 9.42 15.66; H164 0.48 11.01 18.02", "saddle 1": "N80 1.97 8.97 11.53; Si86 1.54 9.86 12.93; N95 2.20 11.41 13.14; N97 -0.15 9.97 12.94; N134 1.98 8.91 14.41; H137 2.98 8.97 14.61; H140 1.75 7.92 14.26; O160 -0.11 9.02 16.39; C161 0.30 10.09 16.89; O162 1.25 10.79 16.44; H163 1.46 9.30 15.24; H164 -0.21 10.46 17.81", "saddle 2": "N80 1.94 8.97 11.63; Si86 1.48 9.77 13.14; N95 2.22 11.33 13.24; N97 -0.17 10.10 12.83; N134 3.29 8.58 14.42; H137 4.08 8.11 13.98; H140 2.76 7.89 14.95; O160 0.72 9.41 16.95; C161 1.21 9.79 15.91; O162 0.96 9.23 14.74; H163 3.67 9.25 15.09; H164 1.90 10.66 15.86", "the path's end": "N80 1.96 8.97 11.54; Si86 1.54 9.85 12.96; N95 2.20 11.40 13.14; N97 -0.16 10.00 12.95; N134 4.28 9.71 16.54; H137 4.97 9.00 16.31; H140 3.38 9.24 16.41; O160 1.85 7.56 16.00; C161 1.39 8.08 15.01; O162 2.05 9.04 14.35; H163 4.37 9.88 17.54; H164 0.40 7.85 14.60"}, "notes_on_the_results": {"doubts": ["By intermediate 1, O162–H163 formed too. The equation doesn't show that, and the energies include it.", "Another proposed path, which might be lower, came to nothing in DFT. The path has a hump, beyond which no minimum was found."]}, "run_times": ["search for the step's paths with the learned potential PET-MAD and D3(BJ) (164 atoms): 4,883 s on 16 vCPUs (Intel Xeon).", "first guesses at the step's saddles with the learned potential PET-MAD and D3(BJ) (164 atoms): 930 s on 16 vCPUs (AMD EPYC).", "searches for saddles and their ends with a learned potential, and not DFT, 3 runs (164 atoms): 13 to 267 s each on one shared H100.", "relaxations with a learned potential, and not DFT, 2 runs (160 to 164 atoms): 37 to 58 s each on one shared H100.", "checks of the proposed structures with the learned potential PET-MAD and D3(BJ), 2 runs (164 atoms): 57 to 216 s each on 8 vCPUs (AMD EPYC, AMD EPYC 9755).", "search for the lowest product with the learned potential PET-MAD and D3(BJ) (164 atoms): 1,026 s on 16 vCPUs (AMD EPYC 9755).", "single points of a molecule or a capped cluster in HSE06-D3(BJ), ωB97M-V, r²SCAN+rVV10, in a triple-zeta basis, in PySCF, 2 runs (5 to 13 atoms): 17 to 61 s each on 8 vCPUs (AMD EPYC, Intel Xeon).", "CCSD(T) of a molecule or a capped cluster in a triple-zeta basis, with MP2 in a quadruple-zeta one, in PySCF, 2 runs (5 to 13 atoms): 16 to 64 s each on 8 vCPUs (Intel Xeon)."]}